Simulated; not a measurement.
{"series": "A molecule breaks one of a surface atom's bonds (the proton's relay: H₂O; the surface: amorphous SiO₂ with 1.4 free OH per nm²; the site: 1; the bond: to *O (a back bond); the atom's end groups: (OH); the atom's bonds to the solid: 3)", "what_changes": "the etchant", "about": "These values are gathered from the members' own records, and the series may have further members that aren't given here. A pair of members is compared in the methods that have both. The methods disagree on it if two put it in opposite orders, each by more than any stated margin, and it's otherwise too close to tell if one is within that margin. Signs are counted likewise. A percentage is null where the mean size is within the margin. Agreement between methods doesn't show that they're right.", "quantities": [{"quantity": "the barrier from the lowest earlier minimum on the surface to the saddle, in eV"}, {"quantity": "the largest rise on the whole way from the reactants to the products, any desorption included, in eV"}, {"quantity": "the saddle's energy from the gas, in eV", "methods_and_checks": ["Plane-wave PAW DFT on slabs in VASP 6.6.1, with no zero-point terms. A learned potential proposed the structures, r²SCAN+rVV10 converged them, and any other method is a single point on those. Where 17 saddles from the same search were set against experiments, mostly for small molecules on silicon and metals, r²SCAN+rVV10's energy from the gas was off by 0.38 eV on average (70% of their mean size), and too low in 16. Against seven measured activation energies of eliminations from silanes, halodisilanes and germanes in the gas, r²SCAN+rVV10 with zero-point terms was off by 0.18 eV on average (8%), and missed our mark on the changes between like reactions (0.28 eV off, or about 100% of their mean size). On those molecules ωB97M-V (7%) and CCSD(T) (5%) met our marks. The highest step of one atom's removal didn't predict the measured activation energies of eight whole etches of Si and SiO₂, and missed our mark. Three of those, all by halogens or their atoms, had a stage for which no path to a stable product was found, and the other five were off by 0.8 eV on average (about 80%). These checks, and any counts of repeated searches, are from calculations in our DFT code, another code. The quickest 26 of 28 steps that were searched afresh in both codes had the same sort of outcome, though in one a search found only a part of the path. Their r²SCAN+rVV10 barriers and other energies differed by a mean 0.018 eV (under 2%), and by at most 0.05 eV but for two reaction energies (0.13 and 0.28 eV), whose searches probably found different products. The other 2 weren't compared. RPBE has no dispersion term, so can put a state that dispersion binds, as it does a large adsorbed molecule, far too high. The methods' agreement is therefore also counted without it. A value “on a cluster” is a hybrid's on the slab, corrected to the named method on a cluster that is cut from it, and so isn't independent of that hybrid's."], "members": [{"member": "HF", "note": "Its own record lists a doubt.", "r²SCAN+rVV10": -0.78, "HSE06-D3(BJ)": -0.51, "rev-vdW-DF2": -0.63, "RPBE": 0.45, "ωB97M-V on a cluster": -0.52}, {"member": "H₂O", "note": "Its own record lists a doubt. Its adsorbed state has a molecule bonded to another atom than the reacting one, and a rise from there includes any release of that. ", "r²SCAN+rVV10": -1.03, "HSE06-D3(BJ)": -0.84, "rev-vdW-DF2": -0.85, "RPBE": 0.12, "ωB97M-V on a cluster": -0.77}], "agreement": {"margin": 0.03, "all methods but RPBE and ωB97M-V on a cluster": {"on_each_member's_sign": {"agree": 2, "disagree": 0}, "on_each_pair's_order": {"agree": 1, "disagree": 0}}, "all methods": {"on_each_member's_sign": {"agree": 0, "disagree": 2}, "on_each_pair's_order": {"agree": 1, "disagree": 0}}, "HSE06-D3(BJ) against r²SCAN+rVV10": {"on_each_member's_sign": {"agree": 2, "disagree": 0}, "on_each_pair's_order": {"agree": 1, "disagree": 0}, "mean_difference": 0.23, "mean_absolute_difference_as_percent_of_the_mean_size": 25.4, "mean_absolute_difference_in_changes_between_members_as_percent_of_their_mean_size": 32.0}, "rev-vdW-DF2 against r²SCAN+rVV10": {"on_each_member's_sign": {"agree": 2, "disagree": 0}, "on_each_pair's_order": {"agree": 1, "disagree": 0}, "mean_difference": 0.165, "mean_absolute_difference_as_percent_of_the_mean_size": 18.2, "mean_absolute_difference_in_changes_between_members_as_percent_of_their_mean_size": 12.0}, "RPBE against r²SCAN+rVV10": {"on_each_member's_sign": {"agree": 0, "disagree": 2}, "on_each_pair's_order": {"agree": 1, "disagree": 0}, "mean_difference": 1.19, "mean_absolute_difference_as_percent_of_the_mean_size": 131.5, "mean_absolute_difference_in_changes_between_members_as_percent_of_their_mean_size": 32.0}, "ωB97M-V on a cluster against r²SCAN+rVV10": {"on_each_member's_sign": {"agree": 2, "disagree": 0}, "on_each_pair's_order": {"agree": 1, "disagree": 0}, "mean_difference": 0.26, "mean_absolute_difference_as_percent_of_the_mean_size": 28.7, "mean_absolute_difference_in_changes_between_members_as_percent_of_their_mean_size": 0.0}}}, {"quantity": "the adsorption energy, in eV"}, {"quantity": "the reaction energy, in eV", "methods_and_checks": ["Plane-wave PAW DFT on slabs in VASP 6.6.1, with no zero-point terms. A learned potential proposed the structures, r²SCAN+rVV10 converged them, and any other method is a single point on those. Where 17 saddles from the same search were set against experiments, mostly for small molecules on silicon and metals, r²SCAN+rVV10's energy from the gas was off by 0.38 eV on average (70% of their mean size), and too low in 16. Against seven measured activation energies of eliminations from silanes, halodisilanes and germanes in the gas, r²SCAN+rVV10 with zero-point terms was off by 0.18 eV on average (8%), and missed our mark on the changes between like reactions (0.28 eV off, or about 100% of their mean size). On those molecules ωB97M-V (7%) and CCSD(T) (5%) met our marks. The highest step of one atom's removal didn't predict the measured activation energies of eight whole etches of Si and SiO₂, and missed our mark. Three of those, all by halogens or their atoms, had a stage for which no path to a stable product was found, and the other five were off by 0.8 eV on average (about 80%). These checks, and any counts of repeated searches, are from calculations in our DFT code, another code. The quickest 26 of 28 steps that were searched afresh in both codes had the same sort of outcome, though in one a search found only a part of the path. Their r²SCAN+rVV10 barriers and other energies differed by a mean 0.018 eV (under 2%), and by at most 0.05 eV but for two reaction energies (0.13 and 0.28 eV), whose searches probably found different products. The other 2 weren't compared. RPBE has no dispersion term, so can put a state that dispersion binds, as it does a large adsorbed molecule, far too high. The methods' agreement is therefore also counted without it. A value “on a cluster” is a hybrid's on the slab, corrected to the named method on a cluster that is cut from it, and so isn't independent of that hybrid's."], "members": [{"member": "HF", "note": "Its own record lists a doubt.", "r²SCAN+rVV10": -2.09, "HSE06-D3(BJ)": -2.0, "rev-vdW-DF2": -1.74, "RPBE": -1.26, "ωB97M-V on a cluster": -2.01}, {"member": "H₂O", "note": "Its own record lists a doubt. Its adsorbed state has a molecule bonded to another atom than the reacting one, and a rise from there includes any release of that. ", "r²SCAN+rVV10": -1.78, "HSE06-D3(BJ)": -1.72, "rev-vdW-DF2": -1.47, "RPBE": -0.97, "ωB97M-V on a cluster": -1.71}], "agreement": {"margin": 0.03, "all methods but RPBE and ωB97M-V on a cluster": {"on_each_member's_sign": {"agree": 2, "disagree": 0}, "on_each_pair's_order": {"agree": 1, "disagree": 0}}, "all methods": {"on_each_member's_sign": {"agree": 2, "disagree": 0}, "on_each_pair's_order": {"agree": 1, "disagree": 0}}, "HSE06-D3(BJ) against r²SCAN+rVV10": {"on_each_member's_sign": {"agree": 2, "disagree": 0}, "on_each_pair's_order": {"agree": 1, "disagree": 0}, "mean_difference": 0.075, "mean_absolute_difference_as_percent_of_the_mean_size": 3.9, "mean_absolute_difference_in_changes_between_members_as_percent_of_their_mean_size": 9.7}, "rev-vdW-DF2 against r²SCAN+rVV10": {"on_each_member's_sign": {"agree": 2, "disagree": 0}, "on_each_pair's_order": {"agree": 1, "disagree": 0}, "mean_difference": 0.33, "mean_absolute_difference_as_percent_of_the_mean_size": 17.1, "mean_absolute_difference_in_changes_between_members_as_percent_of_their_mean_size": 12.9}, "RPBE against r²SCAN+rVV10": {"on_each_member's_sign": {"agree": 2, "disagree": 0}, "on_each_pair's_order": {"agree": 1, "disagree": 0}, "mean_difference": 0.82, "mean_absolute_difference_as_percent_of_the_mean_size": 42.4, "mean_absolute_difference_in_changes_between_members_as_percent_of_their_mean_size": 6.5}, "ωB97M-V on a cluster against r²SCAN+rVV10": {"on_each_member's_sign": {"agree": 2, "disagree": 0}, "on_each_pair's_order": {"agree": 1, "disagree": 0}, "mean_difference": 0.075, "mean_absolute_difference_as_percent_of_the_mean_size": 3.9, "mean_absolute_difference_in_changes_between_members_as_percent_of_their_mean_size": 3.2}}}]}